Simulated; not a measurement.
{"material": "amorphous SiO₂/largely crystalline HfO₂ with an oxide layer of 75% Na and 25% Ta", "family": "dipole layers between amorphous silica and largely crystalline hafnia", "design": {"dopant": "Na", "codopant": "Ta", "share": 25}, "added_cations_1e14_per_cm2": {"Na": 5.44, "Ta": 1.81}, "method": "Learned potentials made this structure. NEP89 quenched the two films, and PET-MAD relaxed them, and then, with every mass set to 25 u, melted the middle of the stack at 5000 K, held it at 3200 K for 4.5 ps, cooled it to 1400 K in 9 ps and then to 100 K, and relaxed it. r²SCAN at 500 eV (PAW, Γ point, dipole correction) then relaxed it for up to 12 steps, towards 0.12 eV/Å. Atoms tagged 0 stayed where the potentials put them, and those tagged 2 moved as one body. The undoped stacks' and crystalline oxides' values were calculated beforehand in the DFT code, with the same PAW files. A threshold shift is the vacuum step of a blank, which is the same stack with a layer of HfO₂, less this stack's.", "check_against_measurements": "This method missed its check: for six elements, differences between mean shifts were 0.32 V off, where 0.25 was allowed and predicting no change gives 0.44. That supports a large change's direction, and not its size. The other quantities are unchecked. No measured shift was compared for Na.", "limits": "There is no silicon channel, gate metal or fixed charge, and the layer was put at the interface by hand. The potentials have no explicit long-range electrostatics. PET-MAD's energies favour large dipoles more than r²SCAN's do, so it probably exaggerates differences between layers. The slab's free faces can set its gap. The melt's height is fixed by an assumed volume for each oxide, which the added thickness mostly repeats.", "note": "This is one small glass. Its step scatters from glass to glass by 0.6 to 1.2 V, depending on the layer, so only the mean of many is a prediction. A state's shares are as the DFT code divides it among the atoms, and another division would give other shares.", "zero_of_the_shifts": "The blank only adds HfO₂ to HfO₂, which should shift nothing, yet its vacuum step lies 0.26 ± 0.05 V from that of the stack with no layer, for an unknown cause. So the zero of these shifts is unsure by about that much, and those from the blank were mostly more negative than the measured ones.", "threshold_shift_of_all_cells_V": {"mean": -1.334, "standard_error": 0.088, "cells": 127, "mean_from_the_stack_with_no_layer": -1.066}, "r2SCAN": {"vacuum_step_hafnia_less_silica_eV": 0.142, "slab_gap_eV": 4.184, "highest_filled_state_shares": {"O": 0.96, "Si": 0.0, "Hf": 0.04, "Na": 0.0, "Ta": 0.0}, "lowest_empty_state_shares": {"O": 0.72, "Si": 0.24, "Hf": 0.0, "Na": 0.04, "Ta": 0.0}, "threshold_shift_V": -1.432, "largest_force_left_eV_per_angstrom": 0.307, "dopants": {"Na": {"effective_coordination_number": 4.39, "oxygen_bond_angstrom": 2.351, "share_of_its_oxygens_on_Si": 0.62, "share_of_its_oxygens_on_Hf": 0.38}, "Ta": {"effective_coordination_number": 4.47, "oxygen_bond_angstrom": 1.901, "share_of_its_oxygens_on_Si": 0.3, "share_of_its_oxygens_on_Hf": 0.5}}, "Si_O_Si_bridges": 44, "oxygens_on_one_Si": 8, "O_O_bonds": 0}, "structure_from_the_learned_potentials": {"cell_angstrom": [10.5, 10.5, 29.0], "elements": "O Si O Si O O O Si Si Si Si O O O O O O O Si O O O O O O O O Si Si O O O Si Si Si Si O O O O O Si O Si Si O O Si O O O Si Si Si O O Si O O O O O O O O O O Si Si O O Si O O O Hf Hf O O O O Hf Hf O O Hf O O O Hf Hf O Hf O O O O O O Hf Hf Hf O Hf Hf O O O O O O O O O Hf Hf Hf O O O O Hf Hf O O O Hf O O Hf O Hf Hf O Hf O O O O Hf O O O O O Na Ta O O Na Na Na O O O O Na Ta O Na", "tags": "0001110010001000011100110010001011000011000011100001111111001111101111101221112211222212211111211122221112111111111222212222221111212121221222221111111111111111", "positions_angstrom": [[5.39, 8.342, 6.011], [2.246, 3.444, 6.095], [2.34, 6.485, 8.079], [2.397, 8.926, 11.639], [9.092, 5.206, 10.883], [6.116, 9.361, 12.887], [1.194, 2.421, 5.377], [0.856, 8.887, 6.593], [7.791, 4.415, 10.284], [4.861, 2.137, 6.709], [2.404, 6.354, 6.45], [0.125, 1.775, 7.702], [9.501, 9.575, 10.726], [1.341, 10.381, 6.156], [5.27, 7.155, 8.326], [6.27, 3.005, 6.721], [5.158, 4.375, 8.57], [3.31, 3.73, 10.086], [1.668, 1.278, 11.427], [5.673, 6.83, 12.679], [3.773, 2.955, 5.802], [7.704, 4.504, 8.605], [9.178, 9.488, 13.482], [0.652, 2.116, 18.088], [3.962, 6.274, 6.081], [1.108, 8.76, 8.191], [2.517, 7.984, 10.278], [6.443, 4.4, 7.574], [5.823, 9.786, 6.624], [7.312, 9.922, 6.036], [7.239, 0.355, 10.291], [1.628, 7.661, 5.855], [5.61, 5.199, 12.492], [6.955, 1.701, 11.139], [0.986, 2.712, 8.682], [5.941, 8.342, 9.182], [6.418, 5.698, 6.582], [5.719, 9.681, 8.253], [2.668, 10.498, 11.322], [0.933, 8.754, 12.263], [4.353, 1.982, 8.26], [0.433, 1.247, 6.199], [5.031, 0.62, 6.151], [8.786, 10.09, 6.588], [10.117, 9.776, 12.261], [5.172, 8.305, 10.582], [3.583, 8.407, 12.597], [1.553, 7.498, 9.092], [9.752, 8.802, 6.325], [9.444, 0.815, 5.736], [1.853, 4.984, 5.76], [2.746, 3.988, 11.6], [0.134, 5.145, 10.367], [5.158, 8.289, 12.226], [0.318, 0.798, 12.18], [2.362, 2.546, 12.224], [5.129, 8.528, 16.349], [5.508, 2.337, 10.588], [0.121, 3.906, 9.329], [8.699, 10.322, 8.204], [7.534, 8.334, 9.468], [6.433, 4.992, 11.032], [6.183, 4.579, 13.791], [0.358, 6.601, 9.691], [1.455, 1.763, 9.895], [2.088, 3.343, 7.694], [1.381, 4.891, 11.419], [8.301, 9.792, 9.688], [4.625, 3.046, 9.434], [8.004, 2.865, 10.687], [7.117, 1.413, 12.705], [5.295, 6.881, 6.724], [5.721, 9.269, 17.792], [7.77, 0.533, 23.619], [7.442, 9.283, 21.805], [4.535, 5.693, 19.465], [7.306, 0.558, 18.019], [0.84, 7.564, 19.955], [10.21, 0.538, 23.568], [4.913, 9.289, 21.609], [3.484, 0.612, 19.907], [1.94, 3.863, 18.158], [1.079, 4.033, 22.094], [2.519, 4.032, 23.621], [4.96, 7.537, 23.567], [8.915, 5.783, 23.194], [5.914, 2.32, 17.845], [7.77, 4.033, 23.623], [2.192, 2.283, 21.806], [9.769, 2.262, 19.498], [7.198, 7.53, 18.206], [3.176, 9.525, 18.016], [7.319, 3.996, 18.142], [3.818, 7.602, 16.557], [2.52, 0.532, 23.62], [9.669, 6.622, 15.104], [8.712, 7.574, 19.777], [0.724, 0.47, 20.053], [7.442, 2.284, 21.807], [3.664, 5.782, 23.195], [3.665, 9.281, 23.194], [6.329, 4.034, 22.096], [2.935, 5.659, 18.048], [9.918, 5.963, 19.533], [9.855, 9.251, 19.449], [2.192, 9.283, 21.806], [3.517, 3.935, 19.696], [6.035, 7.603, 19.881], [8.787, 4.111, 19.573], [0.795, 4.156, 19.818], [8.741, 0.468, 19.618], [6.064, 3.962, 19.948], [8.408, 2.222, 17.962], [3.534, 7.554, 19.609], [4.682, 2.298, 19.477], [1.078, 0.533, 22.095], [8.916, 2.283, 23.196], [10.21, 4.038, 23.564], [10.164, 2.29, 21.61], [0.388, 6.452, 17.769], [7.77, 7.533, 23.62], [1.08, 7.533, 22.092], [8.915, 9.283, 23.195], [2.519, 7.531, 23.618], [10.164, 9.292, 21.609], [10.163, 5.792, 21.609], [4.583, 9.36, 19.539], [0.708, 9.373, 17.912], [8.363, 9.211, 17.846], [2.22, 7.624, 18.056], [2.192, 5.782, 21.806], [1.956, 0.547, 18.512], [6.329, 7.533, 22.094], [6.059, 0.481, 19.794], [6.329, 0.532, 22.094], [5.102, 1.67, 14.318], [7.442, 5.782, 21.808], [10.211, 7.538, 23.565], [3.147, 2.186, 17.88], [3.665, 2.282, 23.196], [4.914, 2.289, 21.612], [4.96, 4.037, 23.567], [4.96, 0.534, 23.566], [4.913, 5.792, 21.611], [6.478, 7.611, 16.143], [4.079, 6.046, 9.882], [6.261, 0.344, 14.237], [8.486, 5.948, 17.909], [0.839, 4.293, 16.458], [7.572, 3.076, 14.445], [4.271, 1.339, 16.23], [9.649, 9.082, 15.722], [4.951, 9.713, 15.284], [8.262, 4.22, 16.238], [3.97, 4.861, 12.23], [7.281, 0.556, 15.829], [5.256, 5.646, 15.69], [9.785, 5.391, 16.393], [5.911, 5.634, 17.988], [7.854, 7.506, 13.919]]}, "structure_after_r2SCAN": {"cell_angstrom": [10.5, 10.5, 29.0], "elements": "O Si O Si O O O Si Si Si Si O O O O O O O Si O O O O O O O O Si Si O O O Si Si Si Si O O O O O Si O Si Si O O Si O O O Si Si Si O O Si O O O O O O O O O O Si Si O O Si O O O Hf Hf O O O O Hf Hf O O Hf O O O Hf Hf O Hf O O O O O O Hf Hf Hf O Hf Hf O O O O O O O O O Hf Hf Hf O O O O Hf Hf O O O Hf O O Hf O Hf Hf O Hf O O O O Hf O O O O O Na Ta O O Na Na Na O O O O Na Ta O Na", "tags": "0001110010001000011100110010001011000011000011100001111111001111101111101221112211222212211111211122221112111111111222212222221111212121221222221111111111111111", "positions_angstrom": [[5.39, 8.342, 6.011], [2.246, 3.444, 6.095], [2.34, 6.485, 8.079], [2.391, 8.94, 11.643], [9.078, 5.217, 10.871], [6.105, 9.388, 12.731], [1.194, 2.421, 5.377], [0.856, 8.887, 6.593], [7.784, 4.422, 10.279], [4.861, 2.137, 6.709], [2.404, 6.354, 6.45], [0.125, 1.775, 7.702], [9.53, 9.599, 10.672], [1.341, 10.381, 6.156], [5.27, 7.155, 8.326], [6.27, 3.005, 6.721], [5.158, 4.375, 8.57], [3.286, 3.753, 10.06], [1.707, 1.297, 11.398], [5.67, 6.806, 12.715], [3.773, 2.955, 5.802], [7.704, 4.504, 8.605], [9.14, 9.652, 13.394], [0.542, 2.425, 17.663], [3.962, 6.274, 6.081], [1.108, 8.76, 8.191], [2.496, 7.989, 10.283], [6.443, 4.4, 7.574], [5.823, 9.786, 6.624], [7.312, 9.922, 6.036], [7.224, 0.363, 10.244], [1.628, 7.661, 5.855], [5.566, 5.171, 12.499], [6.948, 1.726, 11.061], [0.986, 2.712, 8.682], [5.941, 8.342, 9.182], [6.418, 5.698, 6.582], [5.719, 9.681, 8.253], [2.697, 10.504, 11.31], [0.922, 8.808, 12.255], [4.353, 1.982, 8.26], [0.433, 1.247, 6.199], [5.031, 0.62, 6.151], [8.786, 10.09, 6.588], [10.121, 9.847, 12.205], [5.151, 8.217, 10.561], [3.57, 8.372, 12.576], [1.553, 7.498, 9.092], [9.752, 8.802, 6.325], [9.444, 0.815, 5.736], [1.853, 4.984, 5.76], [2.716, 4.026, 11.571], [0.116, 5.162, 10.351], [5.142, 8.255, 12.203], [0.335, 0.848, 12.105], [2.337, 2.588, 12.191], [4.982, 8.751, 16.017], [5.502, 2.361, 10.55], [0.121, 3.906, 9.329], [8.699, 10.322, 8.204], [7.531, 8.338, 9.473], [6.434, 4.973, 11.062], [5.982, 4.449, 13.809], [0.338, 6.605, 9.652], [1.512, 1.757, 9.856], [2.088, 3.343, 7.694], [1.356, 4.929, 11.401], [8.296, 9.797, 9.68], [4.598, 3.061, 9.421], [8.021, 2.864, 10.609], [7.096, 1.481, 12.618], [5.295, 6.881, 6.724], [5.579, 9.512, 17.417], [7.636, 0.84, 23.19], [7.308, 9.59, 21.377], [4.422, 5.964, 19.063], [7.16, 0.864, 17.661], [0.72, 7.866, 19.516], [10.077, 0.845, 23.14], [4.78, 9.596, 21.181], [3.345, 0.92, 19.437], [1.836, 4.134, 17.746], [0.946, 4.34, 21.666], [2.385, 4.338, 23.192], [4.827, 7.844, 23.139], [8.782, 6.09, 22.766], [5.807, 2.722, 17.442], [7.636, 4.34, 23.195], [2.059, 2.59, 21.378], [9.664, 2.554, 19.081], [7.093, 7.826, 17.829], [3.028, 9.745, 17.632], [7.232, 4.313, 17.751], [3.716, 7.785, 16.229], [2.386, 0.839, 23.192], [9.624, 6.819, 14.613], [8.6, 7.879, 19.346], [0.623, 0.768, 19.592], [7.308, 2.591, 21.379], [3.531, 6.089, 22.767], [3.532, 9.588, 22.766], [6.196, 4.341, 21.667], [2.824, 5.921, 17.651], [9.806, 6.259, 19.112], [9.74, 9.572, 19.023], [2.058, 9.59, 21.378], [3.376, 4.206, 19.291], [5.915, 7.905, 19.479], [8.672, 4.414, 19.172], [0.668, 4.464, 19.386], [8.612, 0.771, 19.23], [5.929, 4.282, 19.536], [8.289, 2.508, 17.565], [3.414, 7.814, 19.235], [4.552, 2.597, 19.045], [0.945, 0.84, 21.667], [8.782, 2.59, 22.768], [10.077, 4.345, 23.136], [10.031, 2.597, 21.182], [0.282, 6.746, 17.329], [7.637, 7.84, 23.192], [0.946, 7.84, 21.664], [8.782, 9.59, 22.766], [2.386, 7.838, 23.19], [10.03, 9.599, 21.18], [10.03, 6.099, 21.181], [4.427, 9.635, 19.138], [0.56, 9.678, 17.457], [8.222, 9.536, 17.433], [2.103, 7.872, 17.694], [2.058, 6.088, 21.378], [1.859, 0.841, 18.023], [6.196, 7.84, 21.666], [5.913, 0.794, 19.363], [6.195, 0.839, 21.666], [4.67, 1.693, 13.68], [7.309, 6.089, 21.38], [10.077, 7.845, 23.137], [3.067, 2.501, 17.383], [3.531, 2.589, 22.768], [4.781, 2.596, 21.184], [4.826, 4.344, 23.139], [4.827, 0.841, 23.138], [4.78, 6.098, 21.182], [6.371, 7.904, 15.752], [4.079, 6.059, 9.889], [5.934, 0.506, 13.971], [8.396, 6.25, 17.475], [0.782, 4.574, 16.002], [7.692, 3.028, 14.308], [4.442, 2.668, 15.584], [9.747, 9.185, 15.517], [4.675, 9.859, 14.92], [8.231, 4.476, 15.85], [3.929, 4.928, 12.165], [6.885, 0.988, 15.524], [5.131, 6.004, 15.406], [9.727, 5.659, 15.969], [5.819, 5.947, 17.594], [7.768, 7.851, 13.776]]}, "run_times": ["melt and quench of 2 cells with the learned potential PET-MAD, 64 runs (160 atoms): 1,994 to 6,026 s each on 4 vCPUs (AMD EPYC, Intel Xeon).", "r²SCAN relaxation, 127 runs (160 atoms): 106 to 1,113 s each on 16 vCPUs (AMD EPYC, Intel Xeon).", "HSE06 single point, 4 runs (160 atoms): 590 to 739 s each on 16 vCPUs (AMD EPYC, Intel Xeon)."]}